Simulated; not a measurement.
{"formula": "Li2CuScO4", "space_group": "I-4m2", "property": "effective masses", "method": {"name": "r²SCAN without spin–orbit coupling or phonons, as the bare bands' conductivity masses, averaged over each edge's carriers at 300 K", "program": "The DFT code and BoltzTraP2 26.3.1", "known_error": "We have no test on magnets, whose masses depend strongly on the functional."}, "notes": ["A carrier's mass is the harmonic mean over directions.", "The distance to the next band is the least at one k-point, among the states within 0.1 eV of the edge.", "The masses are averaged over magnetic domains.", "The moments are held in their order, which a real crystal may have lost at 300 K. Another order, even of nearly the same energy, can halve or double a heavy mass.", "Values are capped at 50 mₑ. A heavier mass is only rough, and the interpolation's noise can make it far too light.", "The remaining notes are on the crystal's structure and ground state.", "r²SCAN can choose the wrong magnetic order, or give one to a crystal that really has none."], "caution": "Some of these results are doubtful; see the notes after them.", "structure": {"cell": {"a": 4.133, "c": 8.578}, "sites": [["Li", "2a", 0, 0, 0], ["Li", "2c", 0, 0.5, 0.25], ["Cu", "2b", 0, 0, 0.5], ["Sc", "2d", 0, 0.5, 0.75], ["O", "4e", 0, 0, 0.2742], ["O", "4f", 0, 0.5, 0.5054]], "relaxed_in": "r²SCAN", "starting_structure": "a calculated one, made by putting other elements into a structure from the Materials Project or the Crystallography Open Database and relaxing it with the learned potential PET-OMat"}, "values": {"electron_mass_mₑ": 0.66, "electron_masses_by_direction_mₑ": {"in the ab plane": 0.44, "along c": "over 50"}, "electron_density_of_states_mass_mₑ": 2.3, "effective_density_of_conduction_states_at_300_K_per_cm3": 8.6e+19, "distance_to_the_next_conduction_band_of_its_spin_eV": 0.5, "hole_mass_mₑ": 0.78, "hole_masses_by_direction_mₑ": {"in the ab plane": 0.54, "along c": 6.8}, "hole_density_of_states_mass_mₑ": 1.4, "effective_density_of_valence_states_at_300_K_per_cm3": 4.1e+19, "distance_to_the_next_valence_band_of_its_spin_eV": 0.17}, "ground_state": {"method": "r²SCAN", "program": "dft", "energy_above_hull_meV_per_atom": 40, "magnetic_order": "antiferromagnetic"}, "notes_on_the_results": {"notes": ["Electrons: 0.44 mₑ in the ab plane and 64 along c, with a harmonic mean of 0.66. Their density-of-states mass, with all bands and valleys, is 2.27 mₑ. At the edge's own wavevector, the next band of its spin lies 0.67 eV higher. Among the states within 0.1 eV of the edge, that vertical distance falls to about 0.50 eV.", "The gap of these bands, 0.50 eV, is well under HSE06's, 1.85, but HSE06 can overstate the gaps of such compounds, so either may be the nearer.", "The real crystal may be a metal, without these band edges.", "The magnetic cell is twice as large as the crystal's primitive cell. That folds the bands, so the next band can be the same one, brought from another wavevector.", "The remaining notes are on the crystal's structure and ground state.", "Without a U, the gap in r²SCAN of a compound with moments on an open d shell can be several times too narrow."]}, "run_times": {"this_property": ["r²SCAN single point with band energies, 7 runs (16 atoms, 7×7×7 k-mesh, spin-polarised): from 35 s (bands at 1 k-point) to 97 s (bands at 320 k-points) on 16 vCPUs (Intel Xeon), summing to 7.1 min.", "BoltzTraP2, band interpolation and Boltzmann transport (16 atoms, 6 bands, 768 irreducible k-points): 59 s on 4 vCPUs (AMD EPYC).", "Together these used 2.0 vCPU-hours."]}}